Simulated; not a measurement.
{"what": "The least recoil energy that knocks HfF₅ off a surface, as in sputtering and in the ion step of plasma atomic layer etching", "surface": "bare monoclinic HfO₂(-111), then modified (O replaced by 2 F: 14 in the cell, or 10.7 per nm²)", "kick": "It's given to the group HfF₅, led by its Hf, with ligands that it shared with its neighbours, along the outward normal. All its atoms get the same velocity, whereas a real collision usually hits one. Of a recoil of the Hf alone, only 65% would be the motion of the group as a whole, so its threshold could be quite different.", "series": "Other records change the material, its ending, the modifier, its coverage, the kicked atoms or the angle.", "method": "Born–Oppenheimer molecular dynamics in plane-wave PAW DFT, with r²SCAN in VASP, a cutoff of 400 eV and no dipole correction. It has Γ alone, Gaussian smearing of 0.08 eV, whose free energy it follows, and the PAW files F, Hf_pv and O.", "search": "The kicked atoms are given one common velocity, and the rest start still, at 0 K. Velocity Verlet moves them on VASP's forces, with no thermostat and a time step that keeps each move under about 0.1 Å. As bonds stretch, the electrons are solved again from spin-polarised starts, and a lower state is taken. A trial near the threshold then goes back to about where that state became the lower. The energy that it still gains is added to the outward motion of the kicked atoms and their ligands. A trial ends once the leading atom has turned back, or has come clear, with whatever it carries, by 2.5 Å more than the covalent radii's sum and at least 4 Å, or by 0.8 Å less once it's over the whole slab and pulled by under 0.2 eV/Å. One that does neither in 1.6 ps or 700 steps, or that nears the slab's next image, counts as not leaving. One that is clear counts as leaving if it has energy to spare. That is its kinetic energy along the normal, less the binding that remains and the numerical drift of the total energy, of which a hot molecule, or one with atoms that weren't kicked, is charged only its rise's share. The binding comes from the slab and the fragment calculated apart, each neutral and as it stands. Kicks are tried until one that takes it off and one that doesn't lie within 6%. That assumes that a stronger kick never does less, which can fail where the atom runs into others or can take them with it. Where that seemed likely, a weaker kick was tried too.", "limits": "This is one site and one direction, and counts only the first flight. What leaves is taken to be neutral, and the electrons stay in their lowest state that was found. Their total spin is free to change, which a real flight may be too quick for, and would then cost more. There are no vibrations, which would spread the threshold, and no spin–orbit coupling, which would lower it for a heavy open-shell atom. It isn't the ion energy at which sputtering begins, since an ion passes on only part of its energy, and that has to be turned outwards.", "check_against_measurements": "Three thresholds in r²SCAN were checked against electron-beam damage. A threshold's largest part is the energy to free an atom, which was checked by 24 elements' cohesive energies, without zero-point or spin–orbit terms. In r²SCAN those are a mean of 0.36 eV (6%) off, and the differences between elements 0.51 eV (25%), of which 94% have the right sign. The three thresholds meet the marks that were set beforehand, and those differences miss theirs, of 20%. Neither check has a surface of this sort, so it's unchecked.", "slab": "Hf₃₆F₂₈O₅₈, over 131 Å². The slab was cut from the bulk crystal, with 3 trilayers, of which the lowest is held. Its back is bare and relaxed. The modified layer is the lowest, in r²SCAN+rVV10 in our DFT code, of those that learned potentials proposed after 13,482 trial structures. A plasma leaves a layer that is less ordered, and often thicker. Its lattice is r²SCAN+rVV10's, from our DFT code. Its free atoms were relaxed in r²SCAN in VASP, to a largest force of 0.03 eV/Å.", "threshold_in_r²SCAN": {"eV": 8.52, "between_eV": [8.37, 8.789], "found": "where the spare energy vanishes, by interpolation", "the_Hf_leaves_just_above_it_as": "HfF₄"}, "the_kicked_atoms": {"about": "In r²SCAN, before the kick. Bonds are judged by distance, up to 1.25 times the covalent radii's sum, but none is counted between a compound's cations, and only one for an H on a non-metal. Bader's charges scatter by about 0.1 e between like atoms.", "kicked_mass_Da": 273.5, "depth_of_the_Hf_under_the_highest_atom_Å": 1.89, "bonds_to_the_rest_Å": {"Hf–F": [2.06, 2.38], "F–Hf": [2.0, 2.06, 2.12]}, "bonds_within_the_group_Å": {"Hf–F": [1.87, 1.94, 2.09, 2.11, 2.16]}, "Bader_charges_e": {"the_kicked_Hf": 2.79, "the_whole_group": -0.73, "mean_of_the_atoms_that_hold_it": {"F": -0.76, "Hf": 2.74}}, "the_slab's_gap_on_these_k_points_eV": 4.5}, "frozen_removal_energy": {"about": "The energy to take the kicked atoms far away with every atom frozen, theirs and the slab's, as single points on the r²SCAN structure. The slab and the free atoms are each neutral, and each the lowest that a few starting spins led to. The other methods start from r²SCAN's electronic states, and only rVV10 has long-range dispersion. Nothing relaxes, so it's more than a desorption energy.", "eV": {"r²SCAN": 13.9, "r²SCAN+rVV10": 14.41, "PBEsol": 12.89, "RPBE": 10.86, "HSE06": 13.95}, "the_methods": "agree that it costs energy", "spread_eV": 3.55, "spread_%_of_r²SCAN's": 25.6, "moments_in_r²SCAN_μB": {"free HfF₅": 1, "the slab that is left": 1.0}}, "trials_in_r²SCAN": [{"kick_eV": 7.971, "outcome": "the Hf turned back", "after_fs": 368, "steps_calculated": 124, "highest_rise_of_the_group's_centre_Å": 2.14, "drift_of_the_total_energy_%_of_the_kick": 8.3}, {"kick_eV": 8.37, "outcome": "HfF₄ comes clear, but would fall back", "kicked_atoms_that_the_Hf_left_behind": ["F"], "after_fs": 1092, "steps_calculated": 366, "highest_rise_of_the_group's_centre_Å": 4.66, "binding_that_remains_eV": 0.05, "spare_eV": -0.36, "drift_of_the_total_energy_%_of_the_kick": 26.9}, {"kick_eV": 8.789, "outcome": "HfF₄ leaves", "kicked_atoms_that_the_Hf_left_behind": ["F"], "after_fs": 444, "steps_calculated": 151, "highest_rise_of_the_group's_centre_Å": 4.75, "spare_eV": 0.62, "drift_of_the_total_energy_%_of_the_kick": 10.9}, {"kick_eV": 9.723, "outcome": "HfF₄ leaves", "kicked_atoms_that_the_Hf_left_behind": ["F"], "after_fs": 322, "steps_calculated": 110, "highest_rise_of_the_group's_centre_Å": 4.89, "binding_that_remains_eV": 0.05, "spare_eV": 1.74, "drift_of_the_total_energy_%_of_the_kick": 6.9}, {"kick_eV": 11.86, "outcome": "HfF₄ leaves", "kicked_atoms_that_the_Hf_left_behind": ["F"], "after_fs": 230, "steps_calculated": 81, "highest_rise_of_the_group's_centre_Å": 4.76, "kinetic_energy_along_the_normal_eV": 4.63, "binding_that_remains_eV": 0.08, "spare_eV": 4.2, "drift_of_the_total_energy_%_of_the_kick": 4.6}, {"kick_eV": 19.76, "outcome": "HfF₄ leaves", "kicked_atoms_that_the_Hf_left_behind": ["F"], "after_fs": 158, "steps_calculated": 73, "highest_rise_of_the_group's_centre_Å": 5.03, "kinetic_energy_along_the_normal_eV": 12.23, "binding_that_remains_eV": 0.05, "spare_eV": 11.86, "drift_of_the_total_energy_%_of_the_kick": 2.1}], "the_slowest_flight_that_left": {"about": "In r²SCAN, after the kick of 8.789 eV. The rise, the kinetic energy and the pull are along the normal, for the centre of mass of the kicked atoms with any ligands that hung on them, less any that have broken away. Their moment is that within the PAW spheres, which hold only part of it.", "columns": ["fs", "rise_Å", "kinetic_energy_eV", "the_cell's_potential_energy_eV", "pull_back_eV_per_Å", "moment_μB"], "rows": [[23.04, 0.55, 6.77, 1.58, 5.2, 0.0], [47.04, 1.02, 4.44, 2.9, 4.42, 0.0], [80.04, 1.53, 2.61, 5.13, 2.92, 0.0], [121.62, 2.01, 1.36, 5.86, 2.07, 0.0], [177.3, 2.51, 1.07, 4.6, 0.77, 0.0], [242.74, 3.02, 0.72, 5.27, 0.99, 0.0], [318.0, 3.51, 0.59, 6.08, -0.22, 0.0], [383.99, 4.25, 0.79, 5.45, -0.73, 0.0], [416.76, 4.52, 0.94, 5.67, -0.33, 0.0]], "hardest_pull_eV_per_Å": 5.29, "at_a_rise_of_Å": 0.61, "as_HfF₄_comes_clear": {"angle_from_the_normal_deg": 3, "kinetic_energy_of_its_sideways_motion_eV": 0.0, "kinetic_energy_of_its_rotation_and_vibration_eV": 1.02, "kinetic_energy_of_the_slab_eV": 2.34, "largest_move_of_an_atom_of_the_slab_Å": 1.21}}, "tests_of_the_method": {"The frozen removal energy in r²SCAN on a shifted 2×2 mesh": {"eV": 13.91, "difference_eV": 0.01, "difference_%": 0.1}}, "structure": {"about": "In Å, with atoms counted from 0.", "cell": [[11.87, 0.0, 0.0], [-4.945, 11.033, 0.0], [0.0, 0.0, 25.7]], "symbols": ["O", "O", "O", "O", "O", "O", "O", "O", "O", "Hf", "Hf", "Hf", "O", "O", "O", "Hf", "Hf", "Hf", "Hf", "Hf", "Hf", "O", "O", "O", "Hf", "Hf", "Hf", "O", "O", "O", "O", "O", "O", "O", "O", "O", "O", "O", "O", "O", "O", "O", "O", "O", "O", "Hf", "Hf", "Hf", "O", "O", "O", "Hf", "Hf", "Hf", "Hf", "Hf", "Hf", "O", "O", "O", "Hf", "Hf", "Hf", "O", "O", "O", "O", "O", "O", "O", "O", "O", "O", "O", "O", "O", "Hf", "Hf", "Hf", "Hf", "Hf", "Hf", "Hf", "Hf", "Hf", "Hf", "Hf", "Hf", "O", "F", "O", "O", "O", "F", "O", "F", "F", "F", "F", "F", "F", "F", "F", "F", "F", "F", "F", "O", "F", "F", "F", "F", "F", "F", "F", "F", "F", "F", "F", "F", "F", "F"], "positions": [[-3.286, 10.529, 2.0], [2.319, 6.852, 2.0], [7.924, 3.174, 2.0], [4.985, 4.093, 2.448], [10.59, 0.416, 2.448], [-0.62, 7.771, 2.448], [4.385, 0.5, 2.553], [5.045, 7.855, 2.553], [-1.22, 4.177, 2.553], [-1.768, 9.662, 2.904], [3.837, 5.984, 2.904], [9.442, 2.306, 2.904], [2.559, 4.306, 2.949], [8.164, 0.628, 2.949], [-3.046, 7.983, 2.949], [3.79, 2.556, 3.16], [4.451, 9.911, 3.16], [-1.815, 6.234, 3.16], [0.645, 3.773, 3.445], [6.25, 0.095, 3.445], [6.91, 7.45, 3.445], [1.771, 1.988, 3.136], [2.431, 9.343, 3.136], [8.036, 5.665, 3.136], [0.579, 0.316, 3.425], [1.239, 7.671, 3.425], [6.844, 3.994, 3.425], [5.826, 2.098, 3.943], [6.486, 9.454, 3.943], [0.221, 5.776, 3.943], [0.09, 9.564, 4.154], [5.695, 5.886, 4.154], [-0.571, 2.208, 4.154], [-2.697, 10.416, 4.492], [2.908, 6.738, 4.492], [8.513, 3.06, 4.492], [3.718, 2.894, 5.136], [4.393, 10.295, 5.099], [-1.857, 6.622, 5.126], [1.043, 3.845, 5.503], [6.638, 0.165, 5.49], [7.287, 7.471, 5.466], [0.226, 0.319, 5.685], [0.902, 7.621, 5.736], [6.511, 3.982, 5.744], [5.457, 2.035, 6.05], [6.159, 9.373, 6.027], [-0.109, 5.73, 6.077], [4.237, 0.399, 6.222], [4.87, 7.772, 6.163], [-1.383, 4.127, 6.161], [0.379, 9.609, 6.221], [5.984, 5.962, 6.301], [-0.295, 2.262, 6.224], [-2.714, 10.843, 6.473], [2.945, 7.156, 6.479], [8.541, 3.57, 6.462], [-1.51, 9.065, 6.577], [4.063, 5.343, 6.597], [9.673, 1.706, 6.618], [2.786, 3.759, 6.792], [8.39, 0.109, 6.69], [-2.824, 7.529, 6.693], [1.676, 1.861, 7.127], [2.436, 9.183, 7.037], [8.041, 5.572, 7.087], [1.636, 5.57, 7.325], [7.249, 1.941, 7.231], [-3.937, 9.286, 7.01], [4.435, 2.772, 7.627], [5.085, 10.188, 7.563], [-1.104, 6.619, 7.643], [6.128, 6.613, 8.353], [3.309, 7.289, 8.586], [8.871, 3.643, 8.537], [7.979, 0.061, 8.825], [1.54, 1.705, 9.252], [2.218, 9.02, 9.145], [7.673, 5.384, 9.182], [2.091, 5.712, 9.57], [7.684, 2.116, 9.301], [-4.396, 9.448, 11.78], [4.556, 3.193, 9.709], [5.072, 10.751, 9.512], [-1.145, 7.036, 9.657], [-0.451, 9.472, 12.043], [5.046, 7.342, 9.972], [-1.543, 3.573, 10.25], [-2.367, 5.507, 10.123], [0.514, 9.971, 8.307], [0.923, 7.413, 9.445], [-2.266, 1.643, 9.956], [2.443, 3.627, 8.937], [-1.368, 3.769, 12.099], [4.013, 9.15, 10.09], [4.821, 3.604, 11.535], [-0.25, 2.964, 8.305], [-5.384, 9.043, 9.655], [-2.395, 11.075, 8.533], [3.338, 6.849, 11.002], [-0.063, 0.53, 8.752], [-5.377, 6.017, 10.742], [-6.048, 8.136, 11.773], [-0.274, 11.336, 12.212], [-1.05, -0.292, 11.41], [-1.262, 9.051, 10.067], [0.308, 2.527, 10.607], [6.416, 3.817, 9.123], [0.297, 8.957, 13.674], [1.921, 4.842, 11.248], [-3.462, 7.851, 11.206], [-3.607, 11.062, 10.774], [-3.676, 3.396, 10.898], [-2.381, 9.636, 12.543], [4.23, 5.232, 9.542], [3.254, 1.695, 10.318], [5.835, 1.524, 9.946], [-0.017, 5.108, 9.699], [-0.599, 7.347, 11.638], [1.303, 9.583, 10.934], [8.765, 7.491, 8.784], [-4.72, 9.614, 13.614]], "held_atoms": [0, 1, 2, 3, 4, 5, 6, 7, 8, 9, 10, 11, 12, 13, 14, 15, 16, 17, 18, 19, 20, 21, 22, 23, 24, 25, 26, 27, 28, 29, 30, 31, 32, 33, 34, 35], "kicked_atoms": [81, 121, 110, 104, 102, 113], "direction_of_the_kick": [0, 0, 1], "moves_of_over_0.2_Å_by_the_end_of_the_trial_at_8.789_eV": {"Hf 81": [-0.09, -0.11, 4.8], "Hf 84": [0.13, -0.17, -0.15], "Hf 85": [-0.55, -0.25, -0.2], "F 95": [-0.37, -0.31, 0.03], "F 97": [-0.19, -0.04, 0.41], "F 100": [-0.04, 0.0, -0.34], "F 102": [1.54, 3.08, 4.6], "F 103": [-0.87, -0.25, -0.35], "F 104": [-0.3, -1.68, 5.25], "F 105": [0.06, -0.27, -0.26], "F 108": [-0.28, 0.21, -0.25], "F 109": [-0.21, 0.25, 0.1], "F 110": [-0.8, 0.81, 7.14], "F 111": [-0.54, 0.3, -0.24], "F 113": [-0.41, -1.02, -0.5], "F 115": [0.03, -0.15, -0.27], "F 116": [-0.05, -0.12, -0.22], "F 117": [-0.01, -0.12, -0.18], "F 118": [-0.12, -0.25, -0.22], "F 119": [-0.16, 0.14, -0.13], "F 121": [1.15, -1.04, 1.54]}}, "run_times": ["r²SCAN relaxation in VASP (122 atoms): 1,028 s on 32 vCPUs (AMD EPYC).", "single point in VASP (r²SCAN), 9 runs (116 to 122 atoms): 134 to 2,279 s each on 32 vCPUs (AMD EPYC, Intel Xeon).", "single points of a free atom or molecule in VASP, in several spin states (r²SCAN), 6 runs (5 to 6 atoms): 139 to 522 s each on 16 vCPUs (AMD EPYC, Intel Xeon).", "a leg of a r²SCAN trajectory in VASP, 19 runs (122 atoms): 769 to 4,938 s each on 32 vCPUs (AMD EPYC, Intel Xeon).", "single points in VASP (r²SCAN, r²SCAN+rVV10, PBEsol, RPBE), 2 runs (116 to 122 atoms): 227 to 791 s each on 32 vCPUs (AMD EPYC).", "single points of a free atom or molecule in VASP, in several spin states (r²SCAN, r²SCAN+rVV10, PBEsol, RPBE) (6 atoms): 465 s on 16 vCPUs (Intel Xeon).", "r²SCAN single point in VASP, with Bader's charges by critic2 (122 atoms): 186 s on 32 vCPUs (Intel Xeon).", "single points in VASP (r²SCAN, HSE06), 2 runs (116 to 122 atoms): 1,813 to 3,370 s each on 32 vCPUs (AMD EPYC, Intel Xeon).", "single points of a free atom or molecule in VASP, in several spin states (r²SCAN, HSE06) (6 atoms): 299 s on 16 vCPUs (AMD EPYC)."]}